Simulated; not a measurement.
{"material": "amorphous Ga₀.₈Mg₀.₂O₁.₄ on Si", "family": "amorphous insulators on silicon, germanium and other cubic channels", "design": {"channel": "Si", "host": "Ga", "guest": "Mg", "share": 0.2, "nitrogen": 0}, "what": "one periodic stack of amorphous Ga₀.₈Mg₀.₂O₁.₄ and Si(001), with two interfaces", "formula": "Ga44Mg11O93Si88", "method": "A stack is periodic, with two abrupt interfaces on Si(001), and has no native oxide, interlayer, hydrogen or fixed charge. The insulator has just enough extra anions to take the electrons of the faces' cut bonds. The insulator was melted and quenched between the faces by the learned potential PET-MAD, with every mass set to 25 u, under restraints that keep the channel whole, its back bonds free of anions, the anions apart and the film unpolarised. Then r²SCAN relaxed it for up to about eight steps at one k-point, with the channel's inner planes held, and lined up the two sides by the potentials at their atoms. The insulator's edges are medians over 6 cells of the glass alone, which PET-MAD quenched and r²SCAN relaxed. They are from PBE0 with 1/ε∞ of exact exchange, in one snapshot of PET-MAD's zero-point and 300 K vibrations. The channel's edges are HSE06's at r²SCAN's lattice, with the valence edge raised as spin–orbit coupling raises r²SCAN's. The code is our DFT code, but for the channel's lattice and spin–orbit shift and the glass's ε∞, which are VASP's.", "check_against_measurements": {"summary": "This method failed its check, against internal photoemission from one group on 12 channels and photoemission from seven groups on silicon. Between channels, a change in the insulator's conduction edge over the channel's valence edge was 0.68 eV off (root mean square), where 0.5 was allowed and predicting no change gives 0.70. A change of insulator was 0.69 eV off for electrons, against 0.64, and 0.87 for holes, against 0.92. Without silica, both were about twice as far off as predicting no change. Against internal photoemission, the conduction edges of insulators other than silica lay 0.5 eV too low on silicon, on average, and 0.5 eV too high on germanium. Barriers for holes were 0.7 eV too high on average, and Al₂O₃'s and HfO₂'s on silicon 0.9 to 2.3 eV too high. Nine of the alloy channels weren't compared, SiGe among them. The channel's gap, which the barrier for electrons subtracts, is unchecked, as are the density, the permittivity and the bonds.", "properties": {}}, "caveats": ["The potential feels no long-range field, and it sets where the ions near the interface end up, and so the interface's dipole. Melting eight pairs again in r²SCAN moved their mean barriers by up to 0.7 eV, and the standard errors leave that out.", "A stack has a gap if r²SCAN gives it over 0.3 eV at its one k-point. The others are averaged in, and the mean is unsound if they are the majority.", "By our own rule, a cell is partly crystallised if its cations' strongest Bragg peak is over half a perfect crystal's. Glassy ones have 0.15 to 0.4 of it, and some lie between.", "The hybrid's gaps of these glasses can miss those of real films by about 2 eV either way. Silica's is 9.9 eV against a measured 8.9 (Afanas'ev and Stesmans, 2000)."], "this_stack": {"electron_barrier_ev": null, "hole_barrier_ev": null, "r2scan_gap_at_one_k_point_ev": 0.06}, "mean_of_all_stacks": {"electron_barrier_ev": null, "hole_barrier_ev": null, "percent_with_a_gap": 10.0}, "partly_crystallised": false, "strongest_bragg_peak_of_the_cations": 0.251, "mean_atom_of_the_channel_faces": {"bonds_to_insulator_anions": 2.125, "bonds_to_insulator_cations": 0.062, "bonds_along_the_face": 0.0, "share_with_under_four_bonds": 0.0}, "largest_force_left_ev_angstrom": 0.079, "quench_ps": 15.0, "structure_from_learned_potential": {"lattice_angstrom": [[10.88, 0.0, 0.0], [0.0, 10.88, 0.0], [0.0, 0.0, 30.881]], "sites_fractional": [["Si", 0.9744, 0.9728, 0.438], ["Si", 0.2429, 0.2633, 0.4434], ["Si", 0.0358, 0.5146, 0.4399], ["Si", 0.2285, 0.7359, 0.4427], ["Si", 0.5264, 0.0165, 0.4415], ["Si", 0.7261, 0.2322, 0.4403], ["Si", 0.5294, 0.5321, 0.4391], ["Si", 0.7497, 0.7509, 0.4423], ["Si", 0.1338, 0.3793, 0.3927], ["Si", 0.3739, 0.1292, 0.4015], ["Si", 0.124, 0.8728, 0.3961], ["Si", 0.3761, 0.6325, 0.3984], ["Si", 0.6216, 0.3752, 0.3967], ["Si", 0.8764, 0.1291, 0.3979], ["Si", 0.6282, 0.8743, 0.3962], ["Si", 0.88, 0.623, 0.4001], ["Si", 0.0014, 0.2521, 0.3528], ["Si", 0.2522, 0.0025, 0.3547], ["Si", 0.9985, 0.7477, 0.3527], ["Si", 0.258, 0.5057, 0.3516], ["Si", 0.4968, 0.2485, 0.3534], ["Si", 0.7527, 0.0026, 0.3527], ["Si", 0.5001, 0.7529, 0.3527], ["Si", 0.7531, 0.5, 0.3541], ["Si", 0.125, 0.125, 0.3083], ["Si", 0.375, 0.375, 0.3083], ["Si", 0.125, 0.625, 0.3083], ["Si", 0.375, 0.875, 0.3083], ["Si", 0.625, 0.125, 0.3083], ["Si", 0.875, 0.375, 0.3083], ["Si", 0.625, 0.625, 0.3083], ["Si", 0.875, 0.875, 0.3083], ["Si", 0.0, 0.0, 0.2642], ["Si", 0.25, 0.25, 0.2642], ["Si", 0.0, 0.5, 0.2642], ["Si", 0.25, 0.75, 0.2642], ["Si", 0.5, 0.0, 0.2642], ["Si", 0.75, 0.25, 0.2642], ["Si", 0.5, 0.5, 0.2642], ["Si", 0.75, 0.75, 0.2642], ["Si", 0.125, 0.375, 0.2202], ["Si", 0.375, 0.125, 0.2202], ["Si", 0.125, 0.875, 0.2202], ["Si", 0.375, 0.625, 0.2202], ["Si", 0.625, 0.375, 0.2202], ["Si", 0.875, 0.125, 0.2202], ["Si", 0.625, 0.875, 0.2202], ["Si", 0.875, 0.625, 0.2202], ["Si", 0.0, 0.25, 0.1762], ["Si", 0.25, 0.0, 0.1762], ["Si", 0.0, 0.75, 0.1762], ["Si", 0.25, 0.5, 0.1762], ["Si", 0.5, 0.25, 0.1762], ["Si", 0.75, 0.0, 0.1762], ["Si", 0.5, 0.75, 0.1762], ["Si", 0.75, 0.5, 0.1762], ["Si", 0.125, 0.125, 0.1321], ["Si", 0.375, 0.375, 0.1321], ["Si", 0.125, 0.625, 0.1321], ["Si", 0.375, 0.875, 0.1321], ["Si", 0.625, 0.125, 0.1321], ["Si", 0.875, 0.375, 0.1321], ["Si", 0.625, 0.625, 0.1321], ["Si", 0.875, 0.875, 0.1321], ["Si", 0.0031, 0.9999, 0.0859], ["Si", 0.2469, 0.2496, 0.0877], ["Si", 0.9978, 0.5037, 0.0852], ["Si", 0.2467, 0.7508, 0.0865], ["Si", 0.5055, 0.999, 0.0894], ["Si", 0.7526, 0.2464, 0.0857], ["Si", 0.5011, 0.5007, 0.0877], ["Si", 0.7547, 0.7431, 0.0853], ["Si", 0.1251, 0.3774, 0.0424], ["Si", 0.3772, 0.1206, 0.0468], ["Si", 0.1281, 0.8782, 0.039], ["Si", 0.375, 0.6266, 0.0437], ["Si", 0.6247, 0.375, 0.0446], ["Si", 0.8786, 0.1178, 0.0391], ["Si", 0.6305, 0.8766, 0.0452], ["Si", 0.8796, 0.6249, 0.0339], ["Si", 0.9914, 0.2629, 0.9967], ["Si", 0.2902, 0.9754, 0.9994], ["Si", 0.9905, 0.7847, 0.9883], ["Si", 0.2698, 0.4854, 0.9987], ["Si", 0.472, 0.272, 0.0056], ["Si", 0.7655, 0.9743, 0.9953], ["Si", 0.4913, 0.7675, 0.003], ["Si", 0.826, 0.4855, 0.9742], ["O", 0.4365, 0.3245, 0.5603], ["O", 0.7512, 0.0199, 0.8506], ["O", 0.0423, 0.8806, 0.6362], ["O", 0.5774, 0.5412, 0.5775], ["Ga", 0.8261, 0.2998, 0.8622], ["Ga", 0.9079, 0.9298, 0.7243], ["O", 0.705, 0.4029, 0.644], ["O", 0.062, 0.0125, 0.5679], ["O", 0.5346, 0.1917, 0.8794], ["O", 0.1474, 0.6696, 0.6406], ["O", 0.3033, 0.0489, 0.5316], ["Ga", 0.1944, 0.5377, 0.6071], ["O", 0.8289, 0.0058, 0.7679], ["Ga", 0.1292, 0.0954, 0.5185], ["O", 0.3506, 0.5624, 0.8194], ["O", 0.7292, 0.7658, 0.5001], ["Ga", 0.1368, 0.1191, 0.9187], ["O", 0.042, 0.4868, 0.5827], ["O", 0.223, 0.5277, 0.9517], ["Ga", 0.4072, 0.1098, 0.915], ["Mg", 0.6755, 0.941, 0.7965], ["O", 0.2471, 0.8599, 0.8589], ["O", 0.8733, 0.8772, 0.9798], ["O", 0.4877, 0.9692, 0.8964], ["O", 0.8419, 0.0655, 0.6237], ["O", 0.0098, 0.9945, 0.4894], ["Ga", 0.2739, 0.3, 0.8426], ["O", 0.5901, 0.1083, 0.782], ["Ga", 0.2673, 0.7943, 0.6436], ["Ga", 0.5671, 0.3803, 0.6016], ["Ga", 0.2328, 0.5958, 0.778], ["Ga", 0.7636, 0.5655, 0.6513], ["O", 0.8709, 0.4429, 0.7729], ["Mg", 0.7731, 0.8993, 0.619], ["Mg", 0.7776, 0.1737, 0.7754], ["Ga", 0.2091, 0.3228, 0.743], ["O", 0.7712, 0.7738, 0.7987], ["Mg", 0.9691, 0.7347, 0.6688], ["Ga", 0.6606, 0.3013, 0.6923], ["Mg", 0.887, 0.6093, 0.8855], ["Ga", 0.5857, 0.6005, 0.9219], ["Ga", 0.5996, 0.3284, 0.9224], ["O", 0.1326, 0.6238, 0.4552], ["O", 0.9848, 0.7792, 0.7382], ["O", 0.9101, 0.5638, 0.6833], ["O", 0.8695, 0.3464, 0.9863], ["O", 0.266, 0.0507, 0.9521], ["O", 0.3889, 0.8692, 0.9841], ["O", 0.5532, 0.1683, 0.688], ["Mg", 0.9314, 0.0399, 0.836], ["O", 0.5012, 0.5126, 0.4917], ["O", 0.2706, 0.7637, 0.7702], ["O", 0.647, 0.624, 0.4482], ["Ga", 0.3551, 0.8843, 0.5293], ["Ga", 0.064, 0.3137, 0.5927], ["O", 0.1719, 0.2381, 0.5545], ["Ga", 0.21, 0.904, 0.8007], ["Ga", 0.5481, 0.0938, 0.6339], ["Ga", 0.6698, 0.0677, 0.8983], ["O", 0.8361, 0.681, 0.6137], ["O", 0.4617, 0.4136, 0.6539], ["O", 0.6926, 0.4697, 0.9477], ["Ga", 0.0089, 0.0442, 0.6248], ["Ga", 0.7845, 0.1485, 0.5765], ["Ga", 0.976, 0.5024, 0.7309], ["O", 0.7531, 0.9717, 0.5511], ["Ga", 0.4852, 0.5734, 0.6809], ["O", 0.2179, 0.4279, 0.8755], ["O", 0.0326, 0.0571, 0.7072], ["O", 0.0375, 0.2076, 0.64], ["O", 0.313, 0.5602, 0.5619], ["Mg", 0.6333, 0.8317, 0.687], ["Ga", 0.6523, 0.6939, 0.83], ["Ga", 0.0062, 0.3815, 0.81], ["O", 0.1482, 0.169, 0.4653], ["O", 0.3839, 0.1544, 0.6221], ["O", 0.0014, 0.4302, 0.481], ["O", 0.2884, 0.0186, 0.765], ["O", 0.9299, 0.532, 0.9398], ["O", 0.3105, 0.3565, 0.4765], ["Ga", 0.8792, 0.375, 0.5151], ["O", 0.2788, 0.8034, 0.4855], ["Ga", 0.3742, 0.4395, 0.5219], ["Ga", 0.6247, 0.8839, 0.5254], ["O", 0.4594, 0.6248, 0.7375], ["Mg", 0.0865, 0.4405, 0.923], ["Ga", 0.9659, 0.2188, 0.6949], ["O", 0.2779, 0.205, 0.706], ["Ga", 0.0961, 0.8454, 0.5791], ["O", 0.5984, 0.9361, 0.634], ["O", 0.5045, 0.9515, 0.4902], ["O", 0.3705, 0.3742, 0.9908], ["Ga", 0.7077, 0.4425, 0.7797], ["Ga", 0.4535, 0.4808, 0.7771], ["Ga", 0.3338, 0.1875, 0.5656], ["O", 0.6297, 0.1214, 0.4521], ["O", 0.0536, 0.3494, 0.7187], ["O", 0.4953, 0.79, 0.5503], ["O", 0.2122, 0.3791, 0.6283], ["O", 0.0584, 0.7703, 0.9412], ["O", 0.7625, 0.2886, 0.4869], ["O", 0.0625, 0.2508, 0.9467], ["O", 0.6948, 0.0219, 0.9532], ["O", 0.6347, 0.6506, 0.6742], ["O", 0.9912, 0.7532, 0.5462], ["Ga", 0.9239, 0.609, 0.5686], ["Ga", 0.0822, 0.842, 0.8879], ["O", 0.8149, 0.5202, 0.5359], ["O", 0.7087, 0.6504, 0.8829], ["Ga", 0.4493, 0.6524, 0.5835], ["O", 0.9376, 0.4329, 0.8623], ["O", 0.4293, 0.6785, 0.8968], ["O", 0.4998, 0.4558, 0.9008], ["O", 0.0737, 0.542, 0.7793], ["Ga", 0.3356, 0.2922, 0.6561], ["O", 0.2643, 0.8272, 0.5816], ["O", 0.1546, 0.294, 0.7991], ["O", 0.6312, 0.2069, 0.5953], ["O", 0.8153, 0.8591, 0.6806], ["O", 0.8088, 0.2391, 0.7149], ["O", 0.909, 0.2616, 0.5602], ["O", 0.4012, 0.6791, 0.6409], ["O", 0.9897, 0.73, 0.8538], ["O", 0.7452, 0.2407, 0.9081], ["O", 0.5173, 0.806, 0.8207], ["O", 0.2894, 0.9252, 0.6785], ["Ga", 0.2067, 0.0342, 0.7118], ["O", 0.9219, 0.219, 0.8203], ["O", 0.5962, 0.4005, 0.737], ["O", 0.5385, 0.8905, 0.7367], ["O", 0.3002, 0.4633, 0.7412], ["O", 0.8649, 0.8691, 0.4491], ["O", 0.5769, 0.7034, 0.9673], ["Ga", 0.3488, 0.5341, 0.8832], ["Ga", 0.9447, 0.7816, 0.7977], ["Ga", 0.5479, 0.2224, 0.8216], ["Mg", 0.6566, 0.588, 0.5182], ["Mg", 0.4713, 0.0631, 0.7371], ["O", 0.0449, 0.926, 0.8055], ["O", 0.6985, 0.3097, 0.8182], ["O", 0.4147, 0.3188, 0.8071], ["O", 0.2704, 0.1702, 0.8817], ["Ga", 0.4434, 0.777, 0.7642], ["O", 0.5056, 0.2136, 0.9565], ["Ga", 0.4148, 0.8322, 0.8737], ["O", 0.6018, 0.5491, 0.8044], ["O", 0.0379, 0.01, 0.8908], ["Mg", 0.8881, 0.8771, 0.515]]}, "structure_after_r2scan": {"lattice_angstrom": [[10.88, 0.0, 0.0], [0.0, 10.88, 0.0], [0.0, 0.0, 30.881]], "sites_fractional": [["Si", 0.9683, 0.9716, 0.4382], ["Si", 0.2382, 0.2616, 0.4435], ["Si", 0.0298, 0.5158, 0.4406], ["Si", 0.2224, 0.7355, 0.4436], ["Si", 0.5212, 0.0177, 0.4411], ["Si", 0.7208, 0.2308, 0.441], ["Si", 0.5248, 0.533, 0.4394], ["Si", 0.7439, 0.7517, 0.4425], ["Si", 0.1289, 0.3801, 0.3937], ["Si", 0.3699, 0.1293, 0.4018], ["Si", 0.1203, 0.8733, 0.3969], ["Si", 0.3718, 0.6337, 0.3992], ["Si", 0.6183, 0.3755, 0.3974], ["Si", 0.8722, 0.1292, 0.3985], ["Si", 0.6229, 0.8753, 0.3964], ["Si", 0.876, 0.6241, 0.4005], ["Si", 0.9997, 0.2508, 0.353], ["Si", 0.2502, 0.0013, 0.3547], ["Si", 0.9973, 0.7467, 0.3528], ["Si", 0.2556, 0.5042, 0.3521], ["Si", 0.4955, 0.2476, 0.3536], ["Si", 0.7506, 0.0014, 0.3528], ["Si", 0.4981, 0.7515, 0.3527], ["Si", 0.7514, 0.4994, 0.3542], ["Si", 0.125, 0.125, 0.3083], ["Si", 0.375, 0.375, 0.3083], ["Si", 0.125, 0.625, 0.3083], ["Si", 0.375, 0.875, 0.3083], ["Si", 0.625, 0.125, 0.3083], ["Si", 0.875, 0.375, 0.3083], ["Si", 0.625, 0.625, 0.3083], ["Si", 0.875, 0.875, 0.3083], ["Si", 0.0, 0.0, 0.2642], ["Si", 0.25, 0.25, 0.2642], ["Si", 0.0, 0.5, 0.2642], ["Si", 0.25, 0.75, 0.2642], ["Si", 0.5, 0.0, 0.2642], ["Si", 0.75, 0.25, 0.2642], ["Si", 0.5, 0.5, 0.2642], ["Si", 0.75, 0.75, 0.2642], ["Si", 0.125, 0.375, 0.2202], ["Si", 0.375, 0.125, 0.2202], ["Si", 0.125, 0.875, 0.2202], ["Si", 0.375, 0.625, 0.2202], ["Si", 0.625, 0.375, 0.2202], ["Si", 0.875, 0.125, 0.2202], ["Si", 0.625, 0.875, 0.2202], ["Si", 0.875, 0.625, 0.2202], ["Si", 0.0, 0.25, 0.1762], ["Si", 0.25, 0.0, 0.1762], ["Si", 0.0, 0.75, 0.1762], ["Si", 0.25, 0.5, 0.1762], ["Si", 0.5, 0.25, 0.1762], ["Si", 0.75, 0.0, 0.1762], ["Si", 0.5, 0.75, 0.1762], ["Si", 0.75, 0.5, 0.1762], ["Si", 0.125, 0.125, 0.1321], ["Si", 0.375, 0.375, 0.1321], ["Si", 0.125, 0.625, 0.1321], ["Si", 0.375, 0.875, 0.1321], ["Si", 0.625, 0.125, 0.1321], ["Si", 0.875, 0.375, 0.1321], ["Si", 0.625, 0.625, 0.1321], ["Si", 0.875, 0.875, 0.1321], ["Si", 0.0035, 0.9986, 0.0866], ["Si", 0.246, 0.2509, 0.088], ["Si", 0.9971, 0.5044, 0.0851], ["Si", 0.2477, 0.75, 0.0869], ["Si", 0.5057, 0.9986, 0.09], ["Si", 0.7546, 0.2452, 0.0864], ["Si", 0.5015, 0.4998, 0.0878], ["Si", 0.7546, 0.7432, 0.0857], ["Si", 0.1245, 0.3787, 0.0422], ["Si", 0.3745, 0.1183, 0.0482], ["Si", 0.1275, 0.8765, 0.0399], ["Si", 0.3756, 0.6263, 0.044], ["Si", 0.624, 0.3698, 0.0456], ["Si", 0.878, 0.1158, 0.0401], ["Si", 0.6307, 0.877, 0.0459], ["Si", 0.8786, 0.6259, 0.0341], ["Si", 0.989, 0.2616, 0.9987], ["Si", 0.2882, 0.9738, 0.0012], ["Si", 0.9893, 0.7842, 0.9903], ["Si", 0.2723, 0.4851, 0.9991], ["Si", 0.4701, 0.2674, 0.0075], ["Si", 0.765, 0.9739, 0.9965], ["Si", 0.4921, 0.7677, 0.0043], ["Si", 0.8233, 0.4849, 0.9764], ["O", 0.4268, 0.3276, 0.5613], ["O", 0.744, 0.0144, 0.8522], ["O", 0.0287, 0.8832, 0.6362], ["O", 0.5688, 0.5438, 0.5785], ["Ga", 0.8171, 0.2953, 0.8632], ["Ga", 0.9007, 0.9303, 0.7253], ["O", 0.6939, 0.4034, 0.6454], ["O", 0.0524, 0.0135, 0.568], ["O", 0.5284, 0.186, 0.8805], ["O", 0.1386, 0.6718, 0.6416], ["O", 0.2941, 0.0495, 0.5327], ["Ga", 0.1846, 0.5405, 0.6074], ["O", 0.8236, 0.0028, 0.7702], ["Ga", 0.1208, 0.0964, 0.5183], ["O", 0.3394, 0.5566, 0.8238], ["O", 0.721, 0.7683, 0.5009], ["Ga", 0.1324, 0.1151, 0.9197], ["O", 0.0319, 0.4897, 0.5839], ["O", 0.2312, 0.5232, 0.9499], ["Ga", 0.4015, 0.1067, 0.9158], ["Mg", 0.6697, 0.9357, 0.7977], ["O", 0.2422, 0.8594, 0.861], ["O", 0.8726, 0.8771, 0.9811], ["O", 0.4823, 0.9643, 0.8984], ["O", 0.8323, 0.0697, 0.624], ["O", 0.0023, 0.9945, 0.4898], ["Ga", 0.2649, 0.2981, 0.8434], ["O", 0.5834, 0.1033, 0.7835], ["Ga", 0.2599, 0.7954, 0.6442], ["Ga", 0.5564, 0.3825, 0.6022], ["Ga", 0.2232, 0.5937, 0.7824], ["Ga", 0.7535, 0.5652, 0.6525], ["O", 0.8609, 0.4417, 0.7749], ["Mg", 0.7629, 0.9047, 0.6201], ["Mg", 0.7685, 0.1699, 0.7762], ["Ga", 0.1974, 0.3223, 0.7437], ["O", 0.7672, 0.7682, 0.8009], ["Mg", 0.9578, 0.7358, 0.6688], ["Ga", 0.6494, 0.2999, 0.693], ["Mg", 0.8806, 0.603, 0.8866], ["Ga", 0.5794, 0.5977, 0.9236], ["Ga", 0.5951, 0.3253, 0.9243], ["O", 0.1271, 0.6236, 0.4567], ["O", 0.9779, 0.7803, 0.7393], ["O", 0.8963, 0.5684, 0.6865], ["O", 0.8674, 0.3457, 0.9888], ["O", 0.2621, 0.0479, 0.9536], ["O", 0.388, 0.8687, 0.9861], ["O", 0.5437, 0.1657, 0.6891], ["Mg", 0.9228, 0.0351, 0.8365], ["O", 0.4926, 0.5149, 0.4922], ["O", 0.2654, 0.7608, 0.7737], ["O", 0.644, 0.6227, 0.4499], ["Ga", 0.3459, 0.8857, 0.5296], ["Ga", 0.0537, 0.3161, 0.5934], ["O", 0.1612, 0.2375, 0.5559], ["Ga", 0.2047, 0.9031, 0.8022], ["Ga", 0.5364, 0.0948, 0.6344], ["Ga", 0.6604, 0.0604, 0.8994], ["O", 0.8277, 0.6788, 0.6152], ["O", 0.4512, 0.4134, 0.6552], ["O", 0.6893, 0.4676, 0.9505], ["Ga", 0.9989, 0.0474, 0.624], ["Ga", 0.7734, 0.1508, 0.5762], ["Ga", 0.9655, 0.5043, 0.7329], ["O", 0.7419, 0.9744, 0.5519], ["Ga", 0.4747, 0.573, 0.6819], ["O", 0.2061, 0.4211, 0.8774], ["O", 0.0232, 0.0586, 0.7093], ["O", 0.0285, 0.2092, 0.641], ["O", 0.3048, 0.561, 0.5627], ["Mg", 0.6252, 0.8305, 0.688], ["Ga", 0.6468, 0.6879, 0.8312], ["Ga", 0.9955, 0.3788, 0.8111], ["O", 0.1405, 0.1697, 0.4655], ["O", 0.373, 0.1564, 0.6224], ["O", 0.9951, 0.434, 0.4826], ["O", 0.2809, 0.0179, 0.7661], ["O", 0.9282, 0.5294, 0.9415], ["O", 0.3039, 0.3505, 0.4787], ["Ga", 0.8707, 0.377, 0.5151], ["O", 0.2673, 0.801, 0.4878], ["Ga", 0.3656, 0.4415, 0.5219], ["Ga", 0.6153, 0.8861, 0.5249], ["O", 0.4514, 0.6207, 0.7393], ["Mg", 0.0811, 0.4345, 0.9248], ["Ga", 0.9555, 0.2191, 0.6955], ["O", 0.2653, 0.2066, 0.7062], ["Ga", 0.0864, 0.8469, 0.5796], ["O", 0.5887, 0.9376, 0.636], ["O", 0.4946, 0.9522, 0.4899], ["O", 0.3725, 0.3737, 0.9932], ["Ga", 0.6973, 0.4376, 0.7804], ["Ga", 0.4417, 0.4787, 0.7802], ["Ga", 0.3242, 0.19, 0.5655], ["O", 0.6251, 0.12, 0.4542], ["O", 0.041, 0.3501, 0.7206], ["O", 0.4867, 0.7944, 0.5518], ["O", 0.2006, 0.3824, 0.6293], ["O", 0.0587, 0.7698, 0.9433], ["O", 0.7555, 0.286, 0.4883], ["O", 0.0577, 0.2463, 0.9488], ["O", 0.6909, 0.0199, 0.9547], ["O", 0.6246, 0.6495, 0.6758], ["O", 0.9784, 0.7559, 0.5478], ["Ga", 0.9134, 0.6098, 0.5689], ["Ga", 0.0767, 0.8393, 0.8889], ["O", 0.8048, 0.5214, 0.5363], ["O", 0.702, 0.6438, 0.8842], ["Ga", 0.4404, 0.6547, 0.584], ["O", 0.9277, 0.4284, 0.8639], ["O", 0.4211, 0.675, 0.9], ["O", 0.4916, 0.452, 0.9053], ["O", 0.0616, 0.5458, 0.7818], ["Ga", 0.3236, 0.2934, 0.6562], ["O", 0.2547, 0.8297, 0.5826], ["O", 0.1447, 0.2934, 0.8003], ["O", 0.6211, 0.2084, 0.5964], ["O", 0.806, 0.861, 0.6817], ["O", 0.7979, 0.2372, 0.7159], ["O", 0.8978, 0.2668, 0.5618], ["O", 0.3928, 0.68, 0.6417], ["O", 0.985, 0.7245, 0.8559], ["O", 0.7383, 0.2378, 0.9097], ["O", 0.5123, 0.8007, 0.8229], ["O", 0.2793, 0.9256, 0.6795], ["Ga", 0.1979, 0.0362, 0.7127], ["O", 0.9132, 0.2149, 0.822], ["O", 0.5853, 0.3946, 0.7387], ["O", 0.5344, 0.8864, 0.7393], ["O", 0.2879, 0.463, 0.745], ["O", 0.8586, 0.8681, 0.4503], ["O", 0.5773, 0.704, 0.9682], ["Ga", 0.3354, 0.5279, 0.8912], ["Ga", 0.941, 0.7748, 0.7989], ["Ga", 0.5398, 0.2179, 0.8227], ["Mg", 0.6479, 0.5901, 0.5184], ["Mg", 0.4669, 0.0579, 0.7378], ["O", 0.0394, 0.9193, 0.8087], ["O", 0.6897, 0.3054, 0.8195], ["O", 0.4071, 0.3153, 0.8093], ["O", 0.2641, 0.1679, 0.883], ["Ga", 0.4378, 0.7724, 0.766], ["O", 0.5008, 0.2103, 0.958], ["Ga", 0.4091, 0.8266, 0.8754], ["O", 0.5928, 0.5433, 0.8066], ["O", 0.0316, 0.0069, 0.8925], ["Mg", 0.8788, 0.8798, 0.5156]]}, "definitions": "The barrier for holes is the channel's valence edge less the insulator's, and that for electrons is the insulator's conduction edge less the channel's. By our own rule, the glass's valence edge passes over one filled level for every 20 anions, which in oxides usually puts it 0.2 to 0.7 eV under the highest, and with nitrogen can put it further. Its conduction edge passes over up to as many empty levels that are spread over fewer than ten atoms.", "notes_on_the_results": {"why_null": "Most of this design's stacks have no gap, so charge can cross their interfaces and pin the line-up. The mean barriers are left null, as are those of each stack with no gap."}, "run_times": ["r²SCAN and HSE06 on the channel's crystal in our DFT code (8 atoms): 26 s on 16 vCPUs (Intel Xeon).", "melt, quench and vibrations of the glass with PET-MAD, 6 runs (120 atoms): 1,311 to 3,586 s each on 4 vCPUs (AMD EPYC, Intel Xeon).", "r²SCAN relaxation of the glass in our DFT code, 6 runs (120 atoms): 123 to 498 s each on 16 vCPUs (AMD EPYC, Intel Xeon).", "levels of the glass in our DFT code, once with HSE06 and twice with dielectric-dependent PBE0, 6 runs (120 atoms): 364 to 600 s each on 16 vCPUs (AMD EPYC).", "melt and quench of the insulator on the channel with PET-MAD, 10 runs (236 atoms): 533 to 1,902 s each on 16 vCPUs (AMD EPYC, Intel Xeon).", "r²SCAN relaxation of the stack in our DFT code, 10 runs (236 atoms): 126 to 363 s each on 16 vCPUs (AMD EPYC, Intel Xeon)."]}